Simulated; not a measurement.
{"formula": "CsRbSe5", "space_group": "Cm", "property": "electric field gradients and quadrupole couplings", "method": {"name": "r²SCAN+rVV10", "program": "dft", "known_error": "In our tests on 74 crystals, 83 quadrupole couplings of various elements lay typically 10% from the measured ones, and within 25% four times in five, though small ones can be far off."}, "notes": ["The gradients are for atoms at rest. Vzz is the tensor's principal value of largest size. A coupling is the size of eQVzz/h, for the isotope's tabulated quadrupole moment Q (Stone, IAEA, INDC(NDS)-0833, 2021). A site's number counts its element's sites in the structure's order.", "The remaining notes are on the crystal's structure and ground state.", "The gap in r²SCAN+rVV10 is typically 20 to 30% too narrow, by our tests."], "caution": "Some of these results are doubtful; see the notes after them.", "values": {"sites": {"Cs": {"Vzz_1e21_V_per_m2": -6.35, "asymmetry": 0.17, "isotope": "133Cs", "quadrupole_coupling_size_MHz": 0.527, "highest_NQR_line_MHz": 0.113}, "Rb": {"Vzz_1e21_V_per_m2": -2.56, "asymmetry": 0.01, "Vzz_axis": "along a", "isotope": "87Rb", "quadrupole_coupling_size_MHz": 8.28, "highest_NQR_line_MHz": 4.14}, "Se1": {"Vzz_1e21_V_per_m2": -65.6, "asymmetry": 0.08}, "Se2": {"Vzz_1e21_V_per_m2": 46.1, "asymmetry": 0.97}, "Se3": {"Vzz_1e21_V_per_m2": 48.0, "asymmetry": 0.88}}}, "structure": {"cell": {"a": 11.301, "b": 8.588, "c": 5.172, "beta": 116.88}, "sites": [["Cs", "2a", 0, 0, 0], ["Rb", "2a", 0.3642, 0, 0.7259], ["Se", "2a", 0.6806, 0, 0.367], ["Se", "4b", 0.1037, 0.2788, 0.6216], ["Se", "4b", 0.2623, 0.2754, 0.1132]], "relaxed_in": "r²SCAN+rVV10", "starting_structure": "a calculated one from the Open Quantum Materials Database"}, "ground_state": {"method": "r²SCAN+rVV10", "program": "dft", "energy_above_hull_meV_per_atom": 13, "magnetic_order": "none"}, "notes_on_the_results": {"notes": ["Where the asymmetry is near 1, Vzz's sign and axis say little."]}, "run_times": {"this_property": ["r²SCAN+rVV10 single point with electric field gradients (7 atoms, 180 k-points): 66 s on 4 vCPUs (Intel Xeon)."]}}